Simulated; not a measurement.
{"formula": "Na3La2PuSe6", "space_group": "C2/m", "property": "band gap", "method": {"name": "HSE06, without phonons or spin–orbit coupling", "program": "dft", "known_error": "We have no test on such magnets, and in our tests on four magnetic dioxides of actinides HSE06 missed the measured gap by 0.3 eV on average."}, "notes": ["The least direct gap is taken within one spin.", "Spin–orbit coupling, which is left out, splits a partly filled f shell, and may change this gap markedly.", "Coordinates of k are in the reciprocal axes of the conventional cell.", "The remaining notes are on the crystal's structure and ground state.", "A partly filled 5f shell has several states in r²SCAN, and a calculation can end in one that is up to 0.1 eV per atom above the lowest, with another gap and another ranking of the magnetic orders.", "r²SCAN puts the filled 5f levels of plutonium too high and the empty ones too low, so the real gap may be much wider than r²SCAN's.", "r²SCAN+rVV10 can choose the wrong magnetic order, or give one to a crystal that really has none."], "caution": "The crystal's structure or ground state is in some doubt; see the notes after the results.", "structure": {"cell": {"a": 7.48, "b": 12.915, "c": 7.266, "beta": 110.01}, "sites": [["Na", "2a", 0, 0, 0], ["Na", "4g", 0, 0.3332, 0], ["La", "4h", 0, 0.1666, 0.5], ["Pu", "2d", 0, 0.5, 0.5], ["Se", "4i", 0.2529, 0, 0.7397], ["Se", "8j", 0.2437, 0.3367, 0.7408]], "relaxed_in": "r²SCAN+rVV10", "starting_structure": "a calculated one from the Alexandria database"}, "values": {"band_gap_eV": 2.33, "gap_type": "indirect", "valence_top_at": "Γ", "conduction_bottom_at": "zone-boundary point k = (0, 1, 0)", "least_direct_gap_eV": 2.72, "least_direct_gap_at": "zone-boundary point k = (0, 1, 0)", "band_gap_with_spin_orbit_eV": null}, "ground_state": {"method": "r²SCAN+rVV10", "program": "dft", "energy_above_hull_meV_per_atom": 1, "band_gap_eV": 0.97, "band_gap_with_spin_orbit_eV": 0.86, "magnetic_order": "ferromagnetic", "kind_of_order_is_decided_in_this_method": false}, "notes_on_the_results": {"notes": ["Both edges belong to the majority spin.", "HSE06 with spin–orbit coupling isn't set up here for magnets. The change that the coupling makes in r²SCAN+rVV10 would leave a gap of 2.22 eV, but what it does to this partly filled shell there needn't hold in HSE06.", "The remaining notes are on the crystal's structure and ground state.", "The ground state's moments on plutonium are the spins alone, without the orbital moments that spin–orbit coupling brings. The real moments on plutonium, and their order, may be quite different, or they may vanish.", "The magnetic order is undecided, since the lowest states are too close to rank with confidence. The spins lie 7.3 Å or more apart and hardly couple, so they would be paramagnetic at all but the lowest temperatures."]}, "run_times": {"this_property": ["HSE06 single point with band energies, 2 runs (12 atoms, 3×3×3 k-mesh, bands at 9 k-points, spin-polarised): 9.7 to 12 min each on 16 vCPUs (Intel Xeon).", "PBEsol+U single point, 2 runs (12 atoms, 8 k-points, spin-polarised): 14 to 36 s each on 4 vCPUs (Intel Xeon).", "PBEsol+U search for the lowest filling of the orbitals (12 atoms, 8 k-points, spin-polarised, light settings): 82 s on 4 vCPUs (Intel Xeon).", "Together these used 6.0 vCPU-hours."]}}